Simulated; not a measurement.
{"formula": "RbAgBiCl6", "space_group": "C2", "property": "effective masses", "method": {"name": "r²SCAN+rVV10 without spin–orbit coupling or phonons, as the bare bands' conductivity masses, averaged over each edge's carriers at 300 K", "program": "The DFT code and BoltzTraP2 26.3.1"}, "notes": ["A carrier's mass is the harmonic mean over directions.", "The distance to the next band is the least at one k-point, among the states within 0.1 eV of the edge.", "The moments are held in their order, which a real crystal may have lost at 300 K. Another order, even of nearly the same energy, can halve or double a heavy mass.", "The remaining notes are on the crystal's structure and ground state.", "Without a U, the gap in r²SCAN+rVV10 of a compound with moments on an open d shell can be several times too narrow.", "r²SCAN+rVV10 can choose the wrong magnetic order, or give one to a crystal that really has none."], "caution": "Some of these results are doubtful; see the notes after them.", "structure": {"cell": {"a": 7.15, "b": 11.685, "c": 6.902, "beta": 93.79}, "sites": [["Rb", "2a", 0, 0, 0], ["Ag", "2b", 0, 0.3215, 0.5], ["Bi", "2b", 0, 0.6617, 0.5], ["Cl", "4c", 0.1187, 0.4707, 0.7277], ["Cl", "4c", 0.1781, 0.7988, 0.7471], ["Cl", "4c", 0.1781, 0.1742, 0.696]], "relaxed_in": "r²SCAN+rVV10", "starting_structure": "a calculated one from the Alexandria database"}, "values": {"electron_mass_mₑ": 20, "electron_masses_by_direction_mₑ": {"at 9° from [101]": 15, "along b": 17, "at 11° from [10−1]": 39}, "electron_density_of_states_mass_mₑ": 13, "effective_density_of_conduction_states_at_300_K_per_cm3": 1.1e+21, "distance_to_the_next_conduction_band_of_its_spin_eV": 3.41, "hole_mass_mₑ": 10, "hole_masses_by_direction_mₑ": {"along b": 8.0, "at 6° from [101]": 9.2, "at 8° from [10−1]": 19}, "hole_density_of_states_mass_mₑ": 6.3, "effective_density_of_valence_states_at_300_K_per_cm3": 4e+20, "distance_to_the_next_valence_band_of_its_spin_eV": 0.14}, "ground_state": {"method": "r²SCAN+rVV10", "program": "dft", "energy_above_hull_meV_per_atom": 66, "magnetic_order": "antiferromagnetic", "kind_of_order_is_decided_in_this_method": false}, "notes_on_the_results": {"notes": ["The gap of these bands, 0.66 eV, is well under HSE06's, 1.54, so their edges may be other states than the real ones, or have other shapes.", "The magnetic cell is twice as large as the crystal's primitive cell. That folds the bands, so the next band can be the same one, brought from another wavevector.", "The remaining notes are on the crystal's structure and ground state.", "The magnetic order is undecided, since the lowest states are too close to rank with confidence.", "The gap depends on the order: in r²SCAN+rVV10 and on the same k-points, another state, with a net moment of 1.0 μB per formula unit, has a gap that is 0.11 eV narrower."], "on_the_method": {"known_error": "We have no test on magnets or on bands as narrow as its electrons' and holes', whose masses depend strongly on the functional, and whose real carriers often hop as small polarons."}}, "run_times": {"this_property": ["r²SCAN+rVV10 single point with band energies, 5 runs (18 atoms, 80 k-points, spin-polarised): from 17 s (bands at 1 k-point) to 5.9 min (bands at 320 k-points) on 16 vCPUs, summing to 14 min.", "BoltzTraP2, band interpolation and Boltzmann transport (18 atoms, 10 bands, 163 irreducible k-points): 4 s on 4 vCPUs (Intel Xeon).", "Together these used 3.8 vCPU-hours."]}}